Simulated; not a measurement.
{"formula": "NaBr", "space_group": "Fm-3m", "property": "orbital make-up of the electronic states", "method": {"name": "r²SCAN+rVV10, with Löwdin's projections of the states", "program": "our DFT code", "known_error": "In our tests on 61 crystals, our DFT code and VASP agreed within 0.05 eV on a centre and 1 point on a share nine times in ten, but another choice of orbitals often changes a share by 10 to 60% of itself, and typically moves a centre by 0.1 eV, or by 0.3 for an early metal's d and 0.7 for a metal's p."}, "notes": ["Our DFT code projects the states on free atoms' orbitals, made orthogonal by Löwdin's method, and our own script averages over energy, so counts and shares are approximate.", "A shell's centre is the mean energy of the middle 80% of its filled states, over all its element's atoms, and its marks are the means around their 10% and 90% points. Its count includes its share of the bonds, so a formally empty shell has one too.", "Energies are from the valence-band top, and states are counted down to −17 eV. A shell may have gaps between its marks, so its centre is a mean and needn't be a level. Weight in a distant band can pull a mark far out, and the centre too.", "The shares of the highest filled and the lowest empty state are means over any states that are degenerate with them. Those within 0.3 eV can differ, since a flatter band nearby can outweigh that state.", "These states are calculated without spin–orbit coupling, which would split Br 4p.", "The remaining notes are on the crystal's structure and ground state.", "The gap of a halide in r²SCAN+rVV10 is typically 25 to 35% too narrow, by our tests."], "caution": "Some of these results are doubtful; see the notes after them.", "values": {"filled_shells": {"Br 4p": {"electrons_per_atom": 5.7, "centre_eV": -0.9, "lower_mark_eV": -1.8, "upper_mark_eV": -0.3}}, "shares_within_0.3_eV_of_the_valence_band_top_percent": {"Br 4p": 99, "the rest": 1}, "shares_within_0.3_eV_of_the_conduction_band_bottom_percent": {"Br 4p": 3, "the rest": 97}, "shares_of_the_highest_filled_state_percent": {"Br 4p": 100}, "shares_of_the_lowest_empty_state_percent": {"the rest": 100}}, "structure": {"cell": {"a": 5.897}, "sites": [["Na", "4a", 0, 0, 0], ["Br", "4b", 0.5, 0.5, 0.5]], "relaxed_in": "r²SCAN+rVV10", "starting_structure": "a measured one from the Crystallography Open Database"}, "ground_state": {"method": "r²SCAN+rVV10", "program": "our DFT code", "energy_above_hull_meV_per_atom": 0, "magnetic_order": "none"}, "notes_on_the_results": {"notes": ["The rest of the states lies in shells that aren't named, such as most elements' outer s, or in no orbital, as between the atoms. At the conduction-band bottom it is so large that the named shells are a poor description. Most metals' empty p shells aren't projected on, so their neighbours' counts and shares take in part of that weight."]}, "run_times": {"this_property": ["Our DFT code, r²SCAN+rVV10 single point with density of states (2 atoms, 8×8×8 k-mesh, 16×16×16 k-mesh for the density of states): 4 s on 4 vCPUs (AMD EPYC)."]}}